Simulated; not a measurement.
{"formula": "YMg4Co", "space_group": "Pmma", "property": "Bader charges", "method": {"name": "r²SCAN, with Bader's analysis of an all-electron density by linearised augmented plane waves (LAPW), on the structure that was relaxed by PAW", "program": "The DFT code, after a first analysis in the DFT code", "known_error": "LAPW is used since a first analysis by PAW showed a very flat density between the atoms. There a small change of the density can create, remove or multiply the electrons outside the atoms, and the DFT code warns that even a small error or strain can change an atom's charge by over 1 e. We give no figure for LAPW's own error, and these values are for one functional, one volume and one k-mesh, and for its default basis. A larger basis can still change or remove a faint maximum."}, "notes": ["Sites are numbered by element in the order of the structure's list, and are given only where an element's atoms differ by 0.05 e or more.", "A Bader charge is not an oxidation state: in a salt it's usually smaller, and in an alloy it also counts how the atoms share the space.", "Our own script averages the atoms' charges, and gives any maximum of the density on a bond between two like atoms of a non-metal or metalloid to those atoms.", "Electrons between the atoms, as in an electride, count as an atom's unless the density has a maximum there.", "The remaining notes are on the crystal's structure and ground state.", "r²SCAN puts the magnetic metals Cr, Fe and Co too low in energy beside many of their compounds, so one that has been made can seem unstable, most of all where that element is among its competing phases.", "r²SCAN can give a metal moments that are too large, or that the real one lacks, and can choose the wrong order."], "values": {"mean_charges_e": {"Y": 1.27, "Mg": 0.82, "Co": -4.34}, "charges_of_unlike_sites_e": {"Mg1": 1.17, "Mg2": 0.49, "Mg3": 0.8}, "mean_basin_volumes_Å3": {"Y": 21.8, "Mg": 13.9, "Co": 50.7}, "electrons_outside_the_atoms_per_formula_unit": 0.19}, "structure": {"cell": {"a": 8.693, "b": 4.063, "c": 7.363}, "sites": [["Y", "2e", 0.25, 0, 0.4101], ["Mg", "2a", 0, 0, 0], ["Mg", "2f", 0.25, 0.5, 0.0458], ["Mg", "4j", 0.0624, 0.5, 0.6947], ["Co", "2e", 0.25, 0, 0.7874]], "relaxed_in": "r²SCAN", "starting_structure": "a guess, made by putting other elements into a known structure and scaling its cell"}, "ground_state": {"method": "r²SCAN", "program": "dft", "energy_above_hull_meV_per_atom": 89, "magnetic_order": "ferromagnetic"}, "notes_on_the_results": {"notes": ["The density has maxima away from the nuclei, whose 0.19 electrons per formula unit belong to no atom.", "Those maxima are faint: on the way to a nearby nucleus the density falls by at most 0.098%. The charges of a formula unit's atoms add up to the electrons outside the atoms, and so depend on them too.", "No other run in this record confirms LAPW's figures.", "The LAPW run was spin-polarised, and its cell of 12 atoms ended with an absolute magnetisation of 4.49 μB, for the first analysis's 4.48."]}, "run_times": {"this_property": ["r²SCAN single point with Bader charges (12 atoms, 360 k-points, spin-polarised): 42 s on 16 vCPUs (AMD EPYC).", "r²SCAN all-electron LAPW single point with Bader charges (12 atoms, 360 k-points, spin-polarised): 15 min on 4 vCPUs (Intel Xeon).", "Together these used 73 vCPU-minutes."]}}